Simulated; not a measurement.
{"formula": "Nb6VW5", "space_group": "Immm", "property": "Bader charges", "method": {"name": "r²SCAN, with Bader's analysis of the density", "program": "our DFT code", "known_error": "In our tests on over 100 crystals, our DFT code's and VASP's mean charges of an element differed by 0.01 e in the median, and by about 0.3 e at most, in perchlorates, where our DFT code's match a calculation with all the electrons."}, "notes": ["Sites are numbered by element in the order of the structure's list, and are given only where an element's atoms differ by 0.05 e or more.", "A Bader charge is not an oxidation state: in a salt it's usually smaller, and in an alloy it also counts how the atoms share the space.", "Our own script averages the atoms' charges, and gives any maximum of the density on a bond between two like atoms of a non-metal or metalloid to those atoms.", "Electrons between the atoms, as in an electride, count as an atom's unless the density has a maximum there.", "The values leave out spin–orbit coupling.", "The remaining notes are on the crystal's structure and ground state.", "r²SCAN can give a metal moments that are too large, or that the real one lacks, and can choose the wrong order."], "caution": "The crystal's structure or ground state is in some doubt; see the notes after the results.", "structure": {"cell": {"a": 4.557, "b": 6.439, "c": 13.696}, "sites": [["Nb", "4g", 0, 0.2507, 0], ["Nb", "8l", 0, 0.2496, 0.3329], ["V", "2b", 0, 0.5, 0.5], ["W", "2c", 0.5, 0.5, 0], ["W", "4i", 0, 0, 0.1648], ["W", "4j", 0.5, 0, 0.333]], "relaxed_in": "r²SCAN", "starting_structure": "a calculated one from the Alexandria database"}, "values": {"mean_charges_e": {"Nb": 0.6, "V": 0.47, "W": -0.81}, "charges_of_unlike_sites_e": {"Nb1": 0.55, "Nb2": 0.62, "W1": -0.89, "W2": -0.9, "W3": -0.68}, "mean_basin_volumes_Å3": {"Nb": 14.9, "V": 12.6, "W": 19.8}}, "ground_state": {"method": "r²SCAN", "program": "our DFT code", "energy_above_hull_meV_per_atom": 34, "magnetic_order": "antiferromagnetic", "kind_of_order_is_decided_in_this_method": false}, "notes_on_the_results": {"notes": ["The remaining notes are on the crystal's structure and ground state.", "The magnetic order is undecided, since the lowest states are too close to rank with confidence."]}, "run_times": {"this_property": ["Our DFT code, r²SCAN single point with Bader charges (24 atoms, 288 k-points, spin-polarised): 2.1 min on 16 vCPUs (AMD EPYC)."]}}